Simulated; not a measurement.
{"subject": "A step of wet etching: the Si–H bond of Si(SiH₃)₃–H, attacked in water by OH⁻, with 3 further water molecules", "context": "The cluster is a free molecule that stands for one site of silicon, with no lattice to hold it. The etchant is met in TMAH, KOH and ammonia baths. Clusters and etchants are crossed systematically, so this needn't be a workable etch, and one step's rate isn't a film's etch rate.", "cluster_smiles": "[SiH3][Si:1]([SiH3])([SiH3])[H:2]", "etchant_smiles": "[OH-:3]", "numbered_atoms": "1 is the centre, 2 leaves it, and 3 or an atom like it attacks. Protons on N, O, S and halogens are free to move, so the names are of the starting forms.", "total_charge": -1, "method": {"search": "A learned potential (OrbMol-v2), with a correction for the solvent that we fitted to DFT, searched at random for the complexes, intermediates and saddles, with protons passing directly or by way of the other molecules. It kept only paths on which the named etchant breaks the named bond, though a water may bind the centre too, and which leave the cluster's other bonds whole. So an attack by another of the molecules, on another bond or on a capping group may be faster. Most of that search ran on a quicker network that we taught to copy the potential, which then refined the lowest. All structures are closed shells, so no path by way of radicals, or of the solid's own electrons and holes, was searched.", "structures_and_vibrations": "B3LYP-D4 in PySCF, in a C-PCM continuum of water with SMD's radii (but at least 2 Å for metals), then converged the lowest candidates, followed each saddle downhill to both its ends by relaxations in short steps, and gave the vibrations, by differences of its forces. Its basis is def2-SVP on H to F, and def2-TZVP on heavier atoms without the main groups' f functions, with diffuse functions on N, chalcogens and halogens. Every structure, vibration and energy here is from DFT or beyond. ", "energies": "Final energies are single points by PySCF, in the def2-TZVPD basis with density fitting, in SMD's continuum of water at 25 °C, with SMD18's radii for Br and I and at least 2 Å for each metal. Elements past Kr have def2's scalar-relativistic core potentials, and there is no other relativity, no spin–orbit coupling and no counterpoise correction. The second continuum is C-PCM, with 1.2 times the van der Waals radii (1.32 Å for H, and at least 2.4 Å for metals) and no surface tensions. The values in a vacuum are on the same structures. There most ions with two or more negative charges don't bind their last electrons, which only the basis holds in. CCSD(T) is a composite estimate of its basis limit in a vacuum, with ωB97M-V's solvation energy added: Hartree–Fock in quadruple zeta, MP2's correlation extrapolated from triple and quadruple zeta (both by PySCF), and Psi4's DLPNO-CCSD(T) less its local MP2 in triple zeta, with its normal cut-offs, but for a tight one on pairs and looser ones on triples. The bases are jun-cc-pV(n+d)Z for H, B to F and Al to Cl, cc-pwCVnZ for the d block, and aug-cc-pwCVnZ less its highest diffuse shell for the heavier p block, with core potentials from Cu on. The d block's outer cores and the heavier p block's d shells are correlated, and other cores are frozen. On 14 small reactions of ours, the local approximation was 0.014 eV (0.6% of their mean size) from canonical CCSD(T) on average, and at most 0.04 eV (3%), and bound every complex a little too weakly.", "charges_and_bond_orders": "Charges, Wiberg's bond orders (both in intrinsic atomic orbitals) and frontier levels are ωB97M-V's in SMD. Atoms are numbered by their lines in that point's own structure, and angles are in degrees.", "free_energies": "A free energy adds to each method's energy the zero-point and thermal terms of a rigid rotor and harmonic oscillator, with Grimme's free-rotor entropy for soft modes, at 1 mol/L. Each state is the lowest arrangement that was found for it, with no symmetry number or entropy of conformers, so values are for one bond. Changes of conformer and of hydrogen bonds, the moves of protons away from an intermediate's centre or within the reactants' and products' complexes, and a metal's uptake of water are all taken to be fast.", "barriers_and_rates": "The barrier is the largest rise in free energy along the path, from the separate reactants, their complex, or any intermediate that is reached before that rise's top. B3LYP-D4, with estimated thermal terms, judges which minima off the path are so reached. But where such a minimum seemed deep enough to raise the barrier, and its way in lay within about 30 kJ/mol of that top, ωB97M-V at 25 °C settles it for all methods. Every method's barrier is along the path that is lowest by ωB97M-V, which needn't be its own lowest. Rates are Eyring's, with no tunnelling or recrossing. The continuum is that of pure water at 25 °C at every temperature, which is a rough stand-in for a hot or concentrated bath, and its own entropy is counted in the energy. Bringing molecules together costs a gas's entropy here, so a barrier from the separate reactants probably grows too fast with temperature, by roughly 15 kJ/mol in 100 K, and these rates give no reliable activation energy."}, "known_errors": "These calculations missed their check against measurements, in every method. On 31 measured rates of molecules in water, ωB97M-V's barriers are 13 kJ/mol (17%) off on average, which is over a hundredfold in rate. It orders 49 of 53 clearly different pairs of molecules' rates rightly, but its differences are about as far off as the measured ones are large. Against 19 etch rates of Si, Ge and their compounds, each taken as one site's barrier, it's 27 kJ/mol (30%) off, and orders only 16 of 21 clear pairs rightly, so it doesn't predict selectivities. Its 22 activation energies are 30 kJ/mol (51%) too low on average. No molecule tested an oxidation, fluoride's attack on Si, or any bond of Si or Ge but Si–O, and nothing tested HfO₂, ZrO₂, a low-k film or any III–V compound but AlN. For Si–Si and Si–H bonds, ωB97M-V's barriers are 4 kJ/mol (5%) off on average against five etch rates of silicon, in baths with no oxidant. Water's own path also runs in such a bath, so a barrier above water's doesn't mean that this etchant slows the step. In our own tests, three new searches in place of the one, with an earlier and less thorough way of following them up, moved 102 barriers by 4 kJ/mol (6%) on average, 13 of them by over 10, and by at most 26. Converging and vibrating the structures again in a triple-zeta basis on every atom moved 21 smaller cases' barriers by 1.2 kJ/mol (1.4%) on average, and by at most 4. The forces leave out the grid's response. Adding it, on a finer grid, moved 34 structures' free energies by 0.3 kJ/mol on average (0.4% of a typical barrier), and by at most 3.", "separate_reactants": {"about": "The zero of every level is the cluster alone at 1 mol/L, and the etchant together with its waters at 1 mol/L, each in the continuum.", "cluster": {"centre": "Si2", "centre's_charge": -0.0, "centre's_neighbours": [{"atoms": "Si2–H8", "group": "H, which leaves", "length_ang": 1.491, "bond_order": 0.96, "charge": -0.09}, {"atoms": "Si2–Si1", "group": "SiH₃", "length_ang": 2.346, "bond_order": 1.0, "charge": 0.41, "angle_from_the_leaving_atom": 109}, {"atoms": "Si2–Si3", "group": "SiH₃", "length_ang": 2.346, "bond_order": 1.0, "charge": 0.41, "angle_from_the_leaving_atom": 109}, {"atoms": "Si2–Si4", "group": "SiH₃", "length_ang": 2.346, "bond_order": 1.0, "charge": 0.41, "angle_from_the_leaving_atom": 109}], "highest_filled_eV": -9.767, "lowest_empty_eV": 1.078}, "etchant_with_its_waters": {"molecules": "OH⁻ + 3 H₂O", "highest_filled_eV": -9.85}}, "mechanism": "associative: the centre takes a new group, and the bond breaks afterwards", "lowest_path_found": [{"point": "the reactants' complex", "molecules": "Si₄H₁₀ + OH⁻ + 3 H₂O", "free_energy_at_25_C_kJ_per_mol": {"ωB97M-V": 35.0, "PBE0-D3(BJ)": 35.2, "r²SCAN-D4": 34.3, "LC-ωPBE-D3(BJ)": 35.8, "CCSD(T)": 37.1, "ωB97M-V in C-PCM": 41.8}, "energy_without_thermal_terms_by_ωB97M-V_kJ_per_mol": -20.1, "centre": "Si2", "centre's_charge": -0.0, "centre's_neighbours": [{"atoms": "Si2–H5", "group": "H, which leaves", "length_ang": 1.488, "bond_order": 0.96, "charge": -0.09}, {"atoms": "Si2–Si1", "group": "SiH₃", "length_ang": 2.345, "bond_order": 1.0, "charge": 0.4, "angle_from_the_leaving_atom": 110}, {"atoms": "Si2–Si3", "group": "SiH₃", "length_ang": 2.346, "bond_order": 1.0, "charge": 0.41, "angle_from_the_leaving_atom": 109}, {"atoms": "Si2–Si4", "group": "SiH₃", "length_ang": 2.345, "bond_order": 1.0, "charge": 0.41, "angle_from_the_leaving_atom": 110}]}, {"point": "saddle 1", "what": "Between the two ends of its descents, Si2–O8 forms.", "unstable_mode_per_cm": "91i", "that_mode_mostly_changes": ["Si2–O8"], "free_energy_at_25_C_kJ_per_mol": {"ωB97M-V": 50.4, "PBE0-D3(BJ)": 57.1, "r²SCAN-D4": 52.4, "LC-ωPBE-D3(BJ)": 60.1, "CCSD(T)": 59.1, "ωB97M-V in C-PCM": 44.5}, "energy_without_thermal_terms_by_ωB97M-V_kJ_per_mol": -20.5, "centre": "Si2", "centre's_charge": 0.15, "centre's_neighbours": [{"atoms": "Si2–H5", "group": "H, which leaves", "length_ang": 1.555, "bond_order": 0.8, "charge": -0.25}, {"atoms": "Si2–Si1", "group": "SiH₃", "length_ang": 2.34, "bond_order": 0.98, "charge": 0.39, "angle_from_the_leaving_atom": 92}, {"atoms": "Si2–Si3", "group": "SiH₃", "length_ang": 2.341, "bond_order": 0.98, "charge": 0.39, "angle_from_the_leaving_atom": 97}, {"atoms": "Si2–Si4", "group": "SiH₃", "length_ang": 2.341, "bond_order": 0.98, "charge": 0.39, "angle_from_the_leaving_atom": 97}, {"atoms": "Si2–O8", "group": "OH", "length_ang": 2.176, "bond_order": 0.2, "charge": -0.9, "hydrogen_bonds_accepted": 2, "angle_from_the_leaving_atom": 178}]}, {"point": "intermediate 1", "what": "an adduct", "molecules": "Si₄H₁₁O⁻ + 3 H₂O", "free_energy_at_25_C_kJ_per_mol": {"ωB97M-V": 35.2, "PBE0-D3(BJ)": 41.3, "r²SCAN-D4": 39.5, "LC-ωPBE-D3(BJ)": 50.4, "CCSD(T)": 43.5, "ωB97M-V in C-PCM": 28.3}, "energy_without_thermal_terms_by_ωB97M-V_kJ_per_mol": -32.9, "centre": "Si2", "centre's_charge": 0.41, "centre's_neighbours": [{"atoms": "Si2–H5", "group": "H, which leaves", "length_ang": 1.498, "bond_order": 0.88, "charge": -0.16}, {"atoms": "Si2–Si1", "group": "SiH₃", "length_ang": 2.342, "bond_order": 0.96, "charge": 0.33, "angle_from_the_leaving_atom": 120}, {"atoms": "Si2–Si3", "group": "SiH₃", "length_ang": 2.576, "bond_order": 0.68, "charge": 0.1, "angle_from_the_leaving_atom": 84}, {"atoms": "Si2–Si4", "group": "SiH₃", "length_ang": 2.342, "bond_order": 0.96, "charge": 0.33, "angle_from_the_leaving_atom": 124}, {"atoms": "Si2–O7", "group": "OH", "length_ang": 1.845, "bond_order": 0.4, "charge": -0.89, "hydrogen_bonds_accepted": 2, "angle_from_the_leaving_atom": 92}]}, {"point": "saddle 2", "what": "Between the two ends of its descents, Si2–H5 breaks and H24 moves from O9 to H5.", "unstable_mode_per_cm": "489i", "that_mode_mostly_changes": ["O9–H24", "H5–H24"], "free_energy_at_25_C_kJ_per_mol": {"ωB97M-V": 76.6, "PBE0-D3(BJ)": 70.6, "r²SCAN-D4": 64.7, "LC-ωPBE-D3(BJ)": 79.0, "CCSD(T)": 88.3, "ωB97M-V in C-PCM": 76.8}, "energy_without_thermal_terms_by_ωB97M-V_kJ_per_mol": 25.6, "centre": "Si2", "centre's_charge": 0.47, "centre's_neighbours": [{"atoms": "Si2–H5", "group": "H₂, which leaves", "length_ang": 2.147, "bond_order": 0.14, "charge": -0.28}, {"atoms": "Si2–Si1", "group": "SiH₃", "length_ang": 2.346, "bond_order": 0.95, "charge": 0.36, "angle_from_the_leaving_atom": 72}, {"atoms": "Si2–Si3", "group": "SiH₃", "length_ang": 2.346, "bond_order": 0.95, "charge": 0.36, "angle_from_the_leaving_atom": 74}, {"atoms": "Si2–Si4", "group": "SiH₃", "length_ang": 2.338, "bond_order": 0.97, "charge": 0.39, "angle_from_the_leaving_atom": 72}, {"atoms": "Si2–O8", "group": "OH", "length_ang": 1.71, "bond_order": 0.65, "charge": -0.93, "hydrogen_bonds_accepted": 0, "angle_from_the_leaving_atom": 175}], "other_changing_bonds": [{"atoms": "H5–H24", "length_ang": 0.96, "bond_order": 0.53}, {"atoms": "O9–H24", "length_ang": 1.319, "bond_order": 0.35}]}, {"point": "the products' complex", "molecules": "Si₄H₉O⁻ + H₂ + 3 H₂O", "free_energy_at_25_C_kJ_per_mol": {"ωB97M-V": -50.7, "PBE0-D3(BJ)": -43.1, "r²SCAN-D4": -55.0, "LC-ωPBE-D3(BJ)": -45.1, "CCSD(T)": -52.4, "ωB97M-V in C-PCM": -53.6}, "energy_without_thermal_terms_by_ωB97M-V_kJ_per_mol": -82.8, "centre": "Si2", "centre's_charge": 0.57, "centre's_neighbours": [{"atoms": "Si2–H5", "group": "H₂, which leaves", "length_ang": 4.201, "bond_order": 0, "charge": 0.01}, {"atoms": "Si2–Si1", "group": "SiH₃", "length_ang": 2.362, "bond_order": 0.93, "charge": 0.32}, {"atoms": "Si2–Si3", "group": "SiH₃", "length_ang": 2.362, "bond_order": 0.93, "charge": 0.31}, {"atoms": "Si2–Si4", "group": "SiH₃", "length_ang": 2.361, "bond_order": 0.93, "charge": 0.31}, {"atoms": "Si2–O6", "group": "O", "length_ang": 1.621, "bond_order": 0.89, "charge": -1.02, "hydrogen_bonds_accepted": 3}], "imaginary_modes_counted_as_real_per_cm": ["42i"]}], "barrier": {"at_25_C_kJ_per_mol": {"ωB97M-V": 76.6, "PBE0-D3(BJ)": 70.6, "r²SCAN-D4": 64.7, "LC-ωPBE-D3(BJ)": 79.0, "CCSD(T)": 88.3, "ωB97M-V in C-PCM": 76.8}, "range_over_the_methods_kJ_per_mol": 23.6, "that_range_as_percent_of_ωB97M-V's_barrier": 31, "by_ωB97M-V_it_runs": "from the separate reactants to saddle 2", "its_parts_by_ωB97M-V_kJ_per_mol": {"energy_in_a_vacuum": -27.2, "the_continuum": 52.8, "zero_point_energy": -3.0, "thermal_enthalpy": -0.5, "minus_T_times_entropy": 54.4}, "the_same_rise_by_the_structures'_B3LYP-D4_kJ_per_mol": 85.6}, "rates": [{"celsius": 25, "barrier_by_ωB97M-V_kJ_per_mol": 76.6, "log10_of_the_rate_per_second_with_1_mol_per_L_of_etchant": {"ωB97M-V": -0.6, "PBE0-D3(BJ)": 0.4, "r²SCAN-D4": 1.5, "LC-ωPBE-D3(BJ)": -1.1, "CCSD(T)": -2.7, "ωB97M-V in C-PCM": -0.7}, "log10_of_the_dilute_rate_constant_from_the_separate_reactants_by_ωB97M-V_L_per_mol_s": -0.6}, {"celsius": 80, "barrier_by_ωB97M-V_kJ_per_mol": 86.3, "log10_of_the_rate_per_second_with_1_mol_per_L_of_etchant": {"ωB97M-V": 0.1, "PBE0-D3(BJ)": 1.0, "r²SCAN-D4": 1.9, "LC-ωPBE-D3(BJ)": -0.3, "CCSD(T)": -1.6, "ωB97M-V in C-PCM": 0.1}}], "net_reaction": {"about": "That bond's reaction with the neutral reagent, between separate molecules in the continuum with no explicit water, each at 1 mol/L but for water, which is pure. Against eight measured equilibria, ωB97M-V's net reactions are 28 kJ/mol (109%) too favourable for the four in which HF replaces a borate's OH, and 6 (47%) off on average for the rest.", "smiles": "O + [SiH3][SiH]([SiH3])[SiH3] >> O[Si]([SiH3])([SiH3])[SiH3] + [H][H]", "free_energy_at_25_C_kJ_per_mol": {"ωB97M-V": -34.3, "PBE0-D3(BJ)": -27.4, "r²SCAN-D4": -38.5, "LC-ωPBE-D3(BJ)": -30.3, "CCSD(T)": -31.4, "ωB97M-V in C-PCM": -41.6}, "energy_without_thermal_terms_by_ωB97M-V_kJ_per_mol": -20.8}, "other_saddles_or_held_points": {"about": "These are the structures' own B3LYP-D4 energies, with no thermal terms, above the reactants' complex. None is on the paths above.", "list": [{"between": ["the products' complex", "an intermediate with the bond broken and a new group on the centre"], "is_a_saddle": true, "energy_kJ_per_mol": 39.5, "changing_bonds_ang": ["H–H 1.13", "O–H 1.13"]}, {"between": ["intermediate 1", "an intermediate with the bond broken and a new group on the centre"], "is_a_saddle": true, "energy_kJ_per_mol": 55.2, "changing_bonds_ang": ["Si–H 2.24"]}]}, "starts_in_the_search": 8551, "series": ["Si–H, with H or SiH₃ on the centre, in which what changes is the number of SiH₃ groups on the centre", "Si–H, with OH or SiH₃ on the centre, in which what changes is the number of SiH₃ groups on the centre", "Si–H, with F or SiH₃ on the centre, in which what changes is the number of SiH₃ groups on the centre", "Si–H, with SiH₃ or GeH₃ on the centre, in which what changes is the number of GeH₃ groups on the centre", "M–H with three M′H₃ groups, in which what changes is the elements M and M′", "Si–H, with SiH₃ or OSiH₃ on the centre, in which what changes is the number of OSiH₃ groups on the centre", "Si(SiH₃)₃–H with each etchant"], "structures_ang": {"the separate cluster": ["Si -0.854 -2.035 -0.219", "Si -0.554 0.232 0.304", "Si -0.176 1.452 -1.663", "Si 1.281 0.477 1.745", "H 0.366 -2.557 -0.890", "H -1.093 -2.835 1.012", "H -2.010 -2.222 -1.136", "H -1.780 0.748 0.977", "H 1.048 0.942 -2.337", "H 0.017 2.896 -1.365", "H -1.322 1.314 -2.602", "H 1.491 1.907 2.096", "H 1.077 -0.292 3.001", "H 2.510 -0.028 1.078"], "the reactants' complex": ["Si -0.542 -0.854 -2.129", "Si 1.060 0.256 -0.825", "Si 3.046 0.436 -2.061", "Si 0.314 2.415 -0.295", "H 1.334 -0.508 0.422", "O -0.649 -3.057 0.835", "O -3.237 0.318 1.068", "O 0.384 0.685 3.101", "O -1.403 -1.053 2.323", "H -1.847 -0.959 -1.429", "H -0.746 -0.086 -3.387", "H -0.080 -2.220 -2.489", "H 4.093 1.156 -1.287", "H 2.789 1.193 -3.315", "H 3.574 -0.906 -2.425", "H 1.285 3.111 0.590", "H 0.179 3.203 -1.550", "H -1.010 2.392 0.380", "H -1.364 -3.196 0.198", "H -2.790 1.120 0.765", "H -2.519 -0.209 1.562", "H -0.298 -0.005 2.792", "H 1.195 0.461 2.623", "H -1.808 -1.417 3.124", "H -0.960 -2.276 1.412"], "saddle 1": ["Si 0.298 1.221 1.888", "Si 1.105 -0.755 0.929", "Si -0.189 -2.697 1.117", "Si 2.788 -0.640 -0.694", "H 2.039 -1.023 2.143", "O -2.784 -0.064 -0.283", "O 0.093 2.074 -1.773", "O -0.213 -0.325 -0.749", "O -2.657 2.504 -1.403", "H 1.416 2.198 2.048", "H -0.800 1.930 1.179", "H -0.194 0.932 3.268", "H -0.334 -3.401 -0.190", "H 0.361 -3.696 2.081", "H -1.570 -2.380 1.582", "H 4.116 -1.121 -0.210", "H 2.994 0.761 -1.162", "H 2.458 -1.446 -1.904", "H -2.904 -0.080 0.677", "H 0.391 1.972 -2.689", "H 0.018 1.131 -1.412", "H -1.790 -0.199 -0.426", "H -0.127 -0.993 -1.446", "H -2.824 1.636 -0.971", "H -1.693 2.462 -1.599"], "intermediate 1": ["Si 1.867 0.974 -1.743", "Si 1.151 0.348 0.397", "Si 2.079 2.622 1.176", "Si -0.960 1.159 1.005", "H 2.142 -0.204 1.376", "O -1.408 -1.432 -1.873", "O 0.527 -1.338 -0.017", "O -3.311 -2.556 -0.248", "O -1.223 -2.606 1.696", "H 3.292 1.417 -1.752", "H 1.060 2.139 -2.208", "H 1.751 -0.069 -2.809", "H 1.800 3.904 0.432", "H 1.726 2.999 2.595", "H 3.587 2.598 1.223", "H -1.038 1.364 2.481", "H -2.154 0.341 0.637", "H -1.153 2.500 0.383", "H -1.112 -1.994 -2.605", "H 1.237 -1.968 -0.219", "H -0.645 -1.413 -1.230", "H -2.685 -2.143 -0.896", "H -3.960 -1.863 -0.055", "H -2.018 -2.629 1.123", "H -0.553 -2.151 1.130"], "saddle 2": ["Si -2.285 -1.154 0.409", "Si -1.165 -0.227 -1.432", "Si 1.053 -0.988 -1.519", "Si -1.288 2.107 -1.453", "H -0.213 0.511 0.345", "O 1.155 -1.798 3.045", "O 3.493 1.492 0.803", "O -1.970 -0.686 -2.870", "O 1.279 0.679 2.058", "H -1.376 -1.989 1.241", "H -2.870 -0.104 1.286", "H -3.413 -2.041 -0.011", "H 2.015 0.147 -1.597", "H 1.301 -1.841 -2.720", "H 1.409 -1.805 -0.328", "H 0.069 2.717 -1.450", "H -2.026 2.619 -0.266", "H -1.996 2.628 -2.661", "H 1.191 -0.859 2.697", "H 3.325 1.261 -0.123", "H 2.661 1.206 1.283", "H 0.382 -2.185 2.607", "H -2.028 -1.636 -3.054", "H 0.409 0.591 1.071", "H 0.891 1.353 2.638"], "the products' complex": ["Si 2.900 -0.154 0.095", "Si 0.570 -0.236 -0.287", "Si 0.260 0.622 -2.466", "Si 0.030 -2.531 -0.414", "H -3.613 -0.316 -0.671", "O -0.281 0.559 0.841", "O -2.007 -0.852 2.270", "O -1.901 2.482 0.007", "O 1.067 1.823 2.736", "H 3.415 1.244 0.108", "H 3.279 -0.775 1.396", "H 3.634 -0.887 -0.977", "H -1.156 0.524 -2.920", "H 1.092 -0.136 -3.445", "H 0.656 2.055 -2.565", "H 0.874 -3.207 -1.441", "H -1.393 -2.761 -0.790", "H 0.264 -3.232 0.881", "H -1.294 1.750 0.324", "H -1.471 -1.377 2.882", "H -1.342 -0.322 1.740", "H -3.056 -0.179 -1.171", "H -2.631 2.014 -0.424", "H 0.558 1.358 2.007", "H 1.546 2.533 2.285"]}, "run_times": ["search by a learned potential (OrbMol-v2) plus a model of solvation (25 atoms): 690 s on 32 vCPUs (AMD EPYC).", "convergence of saddles, with the descents to their ends, by B3LYP-D4 in C-PCM water, in PySCF, 4 runs (25 atoms): 486 to 1,229 s each on 8 vCPUs (AMD EPYC, Intel Xeon).", "relaxation of the lowest candidates by B3LYP-D4 in C-PCM water, in PySCF, 3 runs (25 atoms): 374 to 402 s each on 8 vCPUs (AMD EPYC, Intel Xeon).", "vibrations by B3LYP-D4 in C-PCM water, in PySCF, 7 runs (14 to 25 atoms): 98 to 805 s each on 16 vCPUs (AMD EPYC, Intel Xeon).", "search by a learned potential (OrbMol-v2) plus a model of solvation, 3 runs (11 to 15 atoms): 21 to 298 s each on 16 vCPUs (AMD EPYC).", "relaxation of the lowest candidates by B3LYP-D4 in C-PCM water, in PySCF, 5 runs (2 to 15 atoms): 12 to 108 s each on 4 vCPUs (AMD EPYC).", "vibrations by B3LYP-D4 in C-PCM water, in PySCF, 3 runs (2 to 11 atoms): 4 to 101 s each on 4 vCPUs (AMD EPYC).", "search by a learned potential (OrbMol-v2) plus a model of solvation, 2 runs (2 to 3 atoms): 10 to 13 s each on 4 vCPUs (AMD EPYC).", "def2-TZVPD single points in PySCF, in four functionals in SMD water, and in ωB97M-V also in C-PCM and a vacuum, 10 runs (2 to 25 atoms): 5 to 738 s each on 4 vCPUs (AMD EPYC)."]}